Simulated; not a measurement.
{"conductor": "Ir (fcc)", "boundary": "Σ9 (114)[1-10] symmetric tilt boundary", "disorientation_deg": 38.9, "guest": "Cu", "series": ["The resistance that guests add to the Σ9 (114)[1-10] symmetric tilt boundary of Ir (fcc)", "The resistance that Cu adds to conductors' grain boundaries"], "method": "Landauer transmission at zero bias between two semi-infinite perfect crystals, from plane-wave PAW DFT in our DFT code, in r²SCAN, PBEsol, LAK (the meta-GGA of Lebeda, Aschebrock and Kümmel) and PBEsol+SOC (with spin–orbit coupling), all on one structure. The junction's potential comes from a slab of 117 atoms, with about 15 Å or more of each crystal, k-points that span 38 Å or more, a Gaussian smearing of 0.1 eV and no search for lower electronic states. Each crystal's potential comes from a bulk run of its own. The plane waves fade out smoothly around 570 eV in r²SCAN, 360 eV in PBEsol, 570 eV in LAK and 360 eV in PBEsol+SOC. The conductance per area, G, is averaged over the electrons' energies at 300 K, with the atoms at rest, and is summed over 506 inequivalent k-points in r²SCAN, which the program refined. With G₁ and G₂ the perfect crystals' ballistic conductances, the specific resistance is 1/G − (1/G₁ + 1/G₂)/2, a formula that takes the arriving electrons' directions to be randomised. 1 fΩ m² is 10⁻¹⁵ Ω m². Those sizes and methods are of the cell with 3.19 guests per nm². The clean boundary has the same cutoffs, in its own repeat.", "structure_found_by": "The clean boundary is flat, ordered and at 0 K. 18,417 trials on interatomic potentials, ranked by the learned potential PET-MAD, proposed its forms. r²SCAN relaxed the best in a periodic bicrystal, whose boundaries are about 12 Å apart, and this is the lowest that ended soundly, or the simplest that ties with it. It was then set between two perfect crystals at r²SCAN's lattice, which were held at the offset of that bicrystal's grains, and r²SCAN relaxed the 23 Å between them again, in a slab with about 7 Å or more of each. At 0.8 guests per nm², a learned potential proposed the guest's sites, r²SCAN relaxed 7 of them, and the lowest sound one was taken. Each denser cell starts from that site in a smaller repeat, with no new search, so it needn't be the lowest form at its coverage, and whether it would form wasn't calculated. Every cell was relaxed as a bicrystal with guests at one of its two boundaries, whose grains could part and slide, and then between perfect crystals as the clean one was. The guests are an ordered array, and not a random one. The dilute guest had no moment over 0.1 μB, so no cell has spin.", "tests": "On 15 ordered grain boundaries in 11 conductors, 25 Å of each crystal in the slab changed the resistance by at most 0.5%. Relaxing a region about 10 Å thicker around each of those boundaries changed its resistance by at most 2%. As a second code, SIESTA with TBtrans repeated 200 of our smaller ordered boundaries in PBEsol, on the same structures and by the same formula. Of those, 95 had a guest, and 183 were drawn at random. It gave no result on 2 more. Our DFT code's whole resistance differed from SIESTA's by a median 1.3%, and by at most 20%. In seven null tests, in which the guest was the host's own atom in a shaken supercell, the resistance came within 1.5% of the clean boundary's, and our margin for a real change is twice that. Without the refined run, what the guests add in the main method moved by a median 0.2% of the clean boundary's resistance, and by at most 3%, in 51 cells of 19 cases. A null test at copper's coherent twin was then 3.6% off, so without that run the margin is 7% at a boundary that reflects under a tenth.", "lab_check": "We found no usable measurement of what a known amount of an impurity adds to a boundary's resistance. On elemental metals' clean boundaries this method missed its lab check, as in earlier studies, since real polycrystals resisted up to several times as much.", "doubts": ["Some of these results are doubtful; see the notes after them."], "the_dilute_site": {"about": "In r²SCAN, PBEsol and RPBE, on r²SCAN's structures, scaled to each method's lattice, at a fixed length and at 0 K. A negative energy favours the boundary over the guest's lowest site in the bulk. In 20 tests, twice the area moved such an energy by about 0.04 eV on average (3 to 6% of the mean size), and by 0.2 eV at most. The lab check above isn't of these energies.", "sort": "in place of Ir", "distance_from_the_boundary's_plane_A": 0.49, "segregation_energy_eV": {"r²SCAN": -0.46, "PBEsol": -0.49, "RPBE": -0.44}}, "by_coverage": [{"guests_per_nm2": 0.8, "guests'_spacing_along_their_rows_and_between_those_A": [10.9, 11.5], "doubts": ["Some of these results are doubtful; see the notes after them."], "results": {"r²SCAN": {"specific_resistance_fOhm_m2": 0.562, "conductance_per_fOhm_m2": 0.951, "perfect_crystal's_ballistic_conductance_per_fOhm_m2": 2.04, "percent_of_channels_reflected": 53.5, "program's_estimate_of_the_k_sum's_error_in_the_conductance_percent": 0.7}, "PBEsol": {"specific_resistance_fOhm_m2": 0.555, "conductance_per_fOhm_m2": 0.9611, "perfect_crystal's_ballistic_conductance_per_fOhm_m2": 2.06, "percent_of_channels_reflected": 53.4, "program's_estimate_of_the_k_sum's_error_in_the_conductance_percent": 0.8}, "LAK": {"specific_resistance_fOhm_m2": 0.584, "conductance_per_fOhm_m2": 0.9254, "perfect_crystal's_ballistic_conductance_per_fOhm_m2": 2.01, "percent_of_channels_reflected": 54.0, "program's_estimate_of_the_k_sum's_error_in_the_conductance_percent": 0.7}, "PBEsol+SOC": {"no_result": "It ran out of memory."}}, "clean_boundary's_specific_resistance_fOhm_m2": {"r²SCAN": 0.55, "PBEsol": 0.543, "LAK": 0.57, "PBEsol+SOC": 0.584}, "added_resistance_fOhm_m2": {"r²SCAN": 0.012, "PBEsol": 0.012, "LAK": 0.014}, "added_as_percent_of_the_clean": {"r²SCAN": 2, "PBEsol": 2, "LAK": 2}, "agreement": "The change is within our margin of 3% in every method.", "in_r²SCAN": {"guest's_neighbours_within_1.25_times_its_shortest_bonds_A": {"Ir": [2.55, 2.55, 2.56, 2.56, 2.71, 2.71, 2.76, 2.76, 2.92, 2.92, 2.99]}, "widening_over_the_clean_boundary_A": -0.02, "grains'_slide_from_the_start_A": 0.0, "largest_change_in_a_distance_under_3.5_A_from_the_start_A": 0.02, "guest's_Bader_charge_e": 0.36}, "notes_on_the_results": {"doubts": ["In r²SCAN and PBEsol and LAK this cell or the clean one lacks the second, refined self-consistent run, so their difference is less sure."]}}, {"guests_per_nm2": 3.19, "guests'_spacing_along_their_rows_and_between_those_A": [2.7, 11.5], "doubts": ["Some of these results are doubtful; see the notes after them."], "results": {"r²SCAN": {"specific_resistance_fOhm_m2": 0.599, "conductance_per_fOhm_m2": 0.9202, "perfect_crystal's_ballistic_conductance_per_fOhm_m2": 2.05, "percent_of_channels_reflected": 55.1, "program's_estimate_of_the_k_sum's_error_in_the_conductance_percent": 0.7}, "PBEsol": {"specific_resistance_fOhm_m2": 0.588, "conductance_per_fOhm_m2": 0.9326, "perfect_crystal's_ballistic_conductance_per_fOhm_m2": 2.06, "percent_of_channels_reflected": 54.8, "program's_estimate_of_the_k_sum's_error_in_the_conductance_percent": 0.7}, "LAK": {"specific_resistance_fOhm_m2": 0.625, "conductance_per_fOhm_m2": 0.8924, "perfect_crystal's_ballistic_conductance_per_fOhm_m2": 2.02, "percent_of_channels_reflected": 55.8, "program's_estimate_of_the_k_sum's_error_in_the_conductance_percent": 0.6}, "PBEsol+SOC": {"specific_resistance_fOhm_m2": 0.628, "conductance_per_fOhm_m2": 0.8767, "perfect_crystal's_ballistic_conductance_per_fOhm_m2": 1.95, "percent_of_channels_reflected": 55.0, "program's_estimate_of_the_k_sum's_error_in_the_conductance_percent": 0.8}}, "clean_boundary's_specific_resistance_fOhm_m2": {"r²SCAN": 0.55, "PBEsol": 0.543, "LAK": 0.57, "PBEsol+SOC": 0.584}, "added_resistance_fOhm_m2": {"r²SCAN": 0.049, "PBEsol": 0.045, "LAK": 0.055, "PBEsol+SOC": 0.043}, "added_as_percent_of_the_clean": {"r²SCAN": 9, "PBEsol": 8, "LAK": 10, "PBEsol+SOC": 7}, "agreement": "All 4 methods with a value have it raise the resistance, by 7% to 10%.", "in_r²SCAN": {"guest's_neighbours_within_1.25_times_its_shortest_bonds_A": {"Ir": [2.52, 2.52, 2.53, 2.53, 2.68, 2.68, 2.97, 2.97, 3.08], "Cu": [2.72, 2.72]}, "widening_over_the_clean_boundary_A": -0.09, "grains'_slide_from_the_start_A": 0.01, "largest_change_in_a_distance_under_3.5_A_from_the_start_A": 0.1, "guest's_Bader_charge_e": 0.32}, "notes_on_the_results": {"doubts": ["In r²SCAN and PBEsol and LAK and PBEsol+SOC this cell or the clean one lacks the second, refined self-consistent run, so their difference is less sure."]}}], "the_boundary": {"about": "In r²SCAN, for the clean boundary in the periodic bicrystal. A bond joins atoms within 3.28 Å. An atom is disturbed if its neighbours lie, as a root mean square, over a tenth of the shortest bond from their places in either grain.", "lattice_constants_A": [3.845, 3.845, 3.845], "energy_J_m2": 1.63, "excess_volume_A3_per_A2": 0.31, "repeat's_area_A2": 31.4, "the_boundary's_plane_is": "no mirror or glide plane", "disturbed_atoms_per_nm2": 38.3, "net_bonds_missing_per_nm2": 19.1, "shortest_distances_A": {"bicrystal": {"Ir–Ir": 2.56}, "bulk": {"Ir–Ir": 2.72}}}, "structure_at_3.19_guests_per_nm2": {"guest's_place_among_the_atoms_between_counted_from_0": 25, "repeat_in_the_plane_A": [[2.7188, 0.0, 0.0], [0.0, 11.5349, 0.0]], "lower_crystal": {"fills_the_heights_below_A": 0.011, "vectors_A": [[-2.7188, 0.0, 0.0], [0.0, -11.5349, 0.0], [1.3594, -4.4858, 0.4531]], "atoms_A": [["Ir", 2.039, 1.376, 5.675]]}, "atoms_between_A": [["Ir", 2.039, 9.069, 0.245], ["Ir", 0.68, 4.583, 0.692], ["Ir", 2.039, 0.092, 1.151], ["Ir", 0.68, 7.151, 1.601], ["Ir", 2.039, 2.657, 2.034], ["Ir", 0.68, 9.715, 2.525], ["Ir", 2.039, 5.224, 2.953], ["Ir", 0.68, 0.737, 3.407], ["Ir", 2.039, 7.795, 3.872], ["Ir", 0.68, 3.288, 4.289], ["Ir", 2.039, 10.367, 4.812], ["Ir", 0.68, 5.877, 5.209], ["Ir", 2.039, 1.372, 5.681], ["Ir", 0.68, 8.448, 6.144], ["Ir", 2.039, 3.929, 6.509], ["Ir", 0.68, 10.986, 7.085], ["Ir", 2.039, 6.536, 7.48], ["Ir", 0.68, 1.961, 7.966], ["Ir", 2.039, 9.068, 8.456], ["Ir", 0.68, 4.594, 8.658], ["Ir", 2.039, 0.11, 9.456], ["Ir", 0.68, 7.167, 9.785], ["Ir", 2.04, 2.786, 10.079], ["Ir", 0.68, 9.687, 10.741], ["Ir", 0.68, 4.928, 11.156], ["Cu", 0.68, 1.976, 12.042], ["Ir", 2.04, 7.036, 12.164], ["Ir", 2.039, 11.23, 12.394], ["Ir", 2.04, 4.333, 13.24], ["Ir", 0.68, 9.047, 13.456], ["Ir", 2.04, 1.838, 14.175], ["Ir", 0.68, 6.358, 14.463], ["Ir", 2.04, 10.841, 14.988], ["Ir", 0.68, 3.762, 15.462], ["Ir", 2.04, 8.253, 15.776], ["Ir", 0.68, 1.201, 16.363], ["Ir", 2.04, 5.705, 16.763], ["Ir", 0.68, 10.174, 17.209], ["Ir", 2.04, 3.138, 17.723], ["Ir", 0.68, 7.633, 18.092], ["Ir", 2.04, 0.566, 18.604], ["Ir", 0.68, 5.066, 19.032], ["Ir", 2.04, 9.543, 19.476], ["Ir", 0.68, 2.491, 19.964], ["Ir", 2.04, 6.988, 20.376], ["Ir", 0.68, 11.458, 20.859], ["Ir", 2.04, 4.423, 21.303], ["Ir", 0.68, 8.901, 21.753], ["Ir", 2.04, 1.85, 22.213], ["Ir", 0.68, 6.343, 22.651], ["Ir", 2.04, 10.821, 23.117]], "upper_crystal": {"fills_the_heights_above_A": 23.342, "vectors_A": [[2.7188, 0.0, 0.0], [0.0, 11.5349, 0.0], [-1.3594, 4.4858, 0.4531]], "atoms_A": [["Ir", 0.68, 10.183, 17.225]]}}, "notes_on_the_results": {"doubts": ["Few or none of the search's random starts led straight to this form, so a lower one may well exist."]}, "run_times": ["r²SCAN relaxation between two leads, in our DFT code (81 atoms): 20 s on one H200.", "r²SCAN relaxation of a bicrystal and its third vector, in our DFT code, 2 runs (200 atoms): 287 to 463 s each on 32 vCPUs (AMD EPYC).", "r²SCAN relaxation between two leads, in our DFT code, in which at least one calculation stopped for want of memory: 620 s on 32 vCPUs (AMD EPYC).", "r²SCAN relaxation between two leads, in our DFT code (324 atoms): 99 s on one H100.", "r²SCAN transmission in our DFT code (468 atoms): 3,059 s on one H100.", "PBEsol transmission in our DFT code (468 atoms): 834 s on one H100.", "LAK transmission in our DFT code (468 atoms): 4,177 s on one H100.", "transmission in our DFT code, with no result as it ran out of memory, 3 runs: 116 to 202 s each on one H100.", "PBEsol+SOC transmission in our DFT code, in which at least one calculation stopped for want of memory, 3 runs: 2 to 14 s each on 32 vCPUs (AMD EPYC 9755, Intel Xeon).", "r²SCAN transmission in our DFT code, 2 runs (117 atoms): 1,211 to 1,799 s each on 32 vCPUs (AMD EPYC, Intel Xeon).", "PBEsol transmission in our DFT code, 2 runs (117 atoms): 823 to 2,235 s each on 32 vCPUs (Intel Xeon).", "LAK transmission in our DFT code, 2 runs (117 atoms): 1,298 to 1,402 s each on 32 vCPUs (AMD EPYC, AMD EPYC 9755).", "PBEsol+SOC transmission in our DFT code, 2 runs (117 atoms): 250 to 544 s each on one H100.", "r²SCAN relaxation of a bicrystal and its third vector, in our DFT code, 2 runs (50 atoms): 93 to 148 s each on 16 vCPUs (AMD EPYC, Intel Xeon).", "r²SCAN relaxation between two leads, in our DFT code (81 atoms): 342 s on 32 vCPUs (Intel Xeon)."]}